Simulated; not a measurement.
{"formula": "C10H12N2TeI8", "space_group": "C2/c", "property": "a calculation that gave no result", "of": {"calculation": "the study of a defect", "settings": {"put": "vacancy", "on": "C", "light": true}}, "method": {"name": "the study of a defect, for the crystal as relaxed in r²SCAN+rVV10", "program": "VASP 6.6.1"}, "notes": ["The remaining notes are on the crystal's structure and ground state.", "The gap in r²SCAN+rVV10 is typically 20 to 30% too narrow, by our tests.", "With spin–orbit coupling a gap in r²SCAN+rVV10 is usually too narrow, so it needn't be nearer the real one than the gap without."], "caution": "The crystal's structure or ground state is in some doubt; see the notes after the results.", "structure": {"cell": {"a": 18.178, "b": 10.012, "c": 14.674, "beta": 107.21}, "sites": [["C", "8f", 0.0534, 0.1934, 0.1163], ["C", "8f", 0.0929, 0.0751, 0.1422], ["C", "8f", 0.1691, 0.3065, 0.124], ["C", "8f", 0.1724, 0.0738, 0.1601], ["C", "8f", 0.2109, 0.1905, 0.1505], ["H", "8f", -0.0083, 0.2037, 0.1014], ["H", "8f", 0.0632, 0.3924, 0.0905], ["H", "8f", 0.0613, -0.0143, 0.1483], ["H", "8f", 0.1939, 0.4019, 0.1144], ["H", "8f", 0.2041, -0.0186, 0.1806], ["H", "8f", 0.2274, 0.3077, 0.8372], ["N", "8f", 0.0925, 0.3044, 0.1085], ["Te", "4e", 0, 0.6688, 0.25], ["I", "8f", 0.0917, 0.3288, 0.615], ["I", "8f", 0.1, 0.4664, 0.3583], ["I", "8f", 0.1037, 0.1193, 0.8735], ["I", "8f", 0.2041, 0.1416, 0.4522]], "relaxed_in": "r²SCAN+rVV10", "starting_structure": "a measured one from the Crystallography Open Database"}, "ground_state": {"method": "r²SCAN+rVV10", "program": "our DFT code", "energy_above_hull_meV_per_atom": 137, "magnetic_order": "none"}, "notes_on_the_results": {"notes": ["It was stopped before it finished.", "The remaining notes are on the crystal's structure and ground state.", "The ground state's band edges weren't searched for again with spin–orbit coupling, so its gap with that may be too wide."]}, "run_times": {"this_calculation": ["Our DFT code, r²SCAN single point, 2 runs (66 atoms): 12 s (15 k-points) and 19 s (30 k-points) on 16 vCPUs.", "Our DFT code, r²SCAN single point with band energies, 3 runs (66 atoms): from 15 s (18 k-points, bands at 4 k-points) to 31 s (15 k-points, bands at 45 k-points) on 16 vCPUs (AMD EPYC), summing to 67 s.", "Our DFT code, HSE06 single point with band energies (66 atoms, 4 k-points, bands at 3 k-points): 11 min on 32 vCPUs (Intel Xeon).", "Our DFT code, r²SCAN DFPT Γ-point phonons, permittivity and Born charges with their ground state, unfinished (66 atoms, 18 k-points): 5.0 h on 16 vCPUs (Intel Xeon).", "Together these used 86 vCPU-hours."]}}